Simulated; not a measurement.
{"formula": "PbO", "space_group": "Pbcm", "property": "point defect", "of": {"defect": "interstitial Li"}, "method": {"name": "r²SCAN+rVV10 supercell at one k-point, searched from several starting structures in PBEsol, corrected for its size, and set against HSE06's band edges", "program": "VASP 6.6.1, with our DFT code for the band edges and the permittivity, and pydefect 0.10.1 for the correction", "known_error": "This sort of defect wasn't checked systematically, but donors' levels deeper than 0.1 eV were 0.4 eV from measured ones on average, and anion vacancies' 0.6 eV; formation energies were 0.5 eV off for Schottky and Frenkel pairs, nearly all in halides, and a like calculation of neutral oxygen vacancies was 0.8 eV off."}, "notes": ["Charges from +1 to −1 were calculated, in a supercell of 64 atoms whose images lie 11.1 Å apart. There, at one mean-value k-point, away from Γ, VASP relaxed seven defect structures with PBEsol, and then, with r²SCAN+rVV10, the best at each charge that the defect held. A relaxation stops, often at its first step in the second functional, once it is predicted to gain under 4 meV more in the first or 8 meV in the second, and that gain is counted. One that runs out of steps may have up to 50 meV left. The size correction (after Kumagai and Oba) uses a static permittivity of 9 to over 200 by axis.", "Only the nearest neighbours are listed, so longer bonds may be left out. In such a compound of Pb, HSE06's gap may be too wide as well as too narrow, and the levels' depths err with it. The edges' error also passes into the formation energies of charged states, and of those with a shallow or localised carrier.", "The remaining notes are on the crystal's structure and ground state.", "The crystal's relaxation began in space group Pca2_1 with 8 atoms in the primitive cell, and ended within 0.03 Å of the higher symmetry of space group Pbcm.", "The gap in r²SCAN+rVV10 is typically 20 to 30% too narrow, by our tests.", "With spin–orbit coupling a gap in r²SCAN+rVV10 is usually too narrow, so it needn't be nearer the real one than the gap without."], "caution": "Some of these results are doubtful; see the notes after them.", "structure": {"cell": {"a": 5.93, "b": 5.508, "c": 4.706}, "sites": [["Pb", "4d", 0.2298, 0.0109, 0.25], ["O", "4d", 0.1329, 0.407, 0.25]], "relaxed_in": "r²SCAN+rVV10", "starting_structure": "a calculated one from the Materials Project"}, "values": {"host_band_gap_eV": 2.96, "stable_charges": null, "transition_levels": [{"charges": "+1/0", "above_valence_band_eV": null, "below_conduction_band_eV": null}], "formation_energy_with_fermi_level_at_valence_band_top_eV": {"+1": -0.55, "0": null}, "formation_energy_with_fermi_level_in_mid_gap_eV": 0.92, "growth_for_these_energies": {"favours_the_defect": "most", "chemical_potentials_from_elements_at_0_K_eV": {"Li": -1.74}, "in_equilibrium_with": ["elemental Pb", "solid Li₂O from the Materials Project"]}, "unpaired_electrons": {"+1": 0, "0": 1}}, "ground_state": {"method": "r²SCAN+rVV10", "program": "our DFT code", "energy_above_hull_meV_per_atom": 0, "magnetic_order": "none"}, "notes_on_the_results": {"notes": ["Aligned by the mean electrostatic potential, HSE06's valence-band top lies 0.39 eV below r²SCAN+rVV10's, and its conduction-band bottom 0.15 eV above r²SCAN+rVV10's, whose gap is 2.42 eV with the supercell's settings. These values leave out spin–orbit coupling, which narrows the ground state's gap by 0.12 eV. Unless it is said below, a deep level stays put while those edges move, so its depth changes by that edge's shift.", "At a charge of +1, it has 4 O at 1.87 to 2.14 Å. At a charge of −1, it has 2 O at 1.86 to 2.00 Å, and one Pb atom has moved 1.2 Å away from it. At a charge of 0 the defect has the localised electron. 39% of its orbital is on one Pb, with 8% on another Pb nearby. The first Pb's 3 bonds to O, of 2.19 to 2.36 Å, lengthen by between 0.02 and 0.82 Å. The Pb moves 0.61 Å relative to those neighbours.", "From its element at 0 K, whatever else that would form, it costs 1.74 eV less.", "The following capture's numbers are only for information, and aren't settled, since the energy of one of its two charges isn't. At a charge of 0 the defect can capture a hole from the valence-band top, which frees 2.78 eV. The atoms then move, by 8.4 amu^½ Å in mass-weighted distance, and give 0.83 eV to phonons, so the emission peaks at 1.95 eV. Of that relaxation, 0.21 eV is the correction for the cell's size, mostly for the ions' polarisation beyond it. The motion and its forces are only those within the cell. By the forces that set off that motion, the phonons' mean energy is 31 meV, and so the Huang–Rhys factor is 27. That makes the band 0.38 eV wide at half its height in the cold, and 0.52 eV at 300 K. The two states' parabolas cross 1.1 eV up, which is the classical barrier to capture without light. Any error in HSE06's gap passes into these energies.", "At a charge of −1 the defect has more electrons than its kind usually holds. The extra electrons may be trapped on the host's atoms beside it, and no run shows whether they would be lower if trapped far away.", "At a charge of 0 the electron is loosely trapped. In our tests such ones came out up to 1.1 eV deeper than in HSE06, so that charge's energy and levels aren't settled. A charge more negative than 0 would be unusual for this defect, and isn't counted. Whether a charge more negative than 0 is stable isn't known, since that turns on an energy that this method can't give.", "These numbers aren't settled, and are only for information. The charges that came out stable are +1, 0 and −1. With the Fermi level at the valence-band top, the formation energy came out at 2.23 eV at a charge of 0 and 5.12 eV at −1. A localised carrier's energy is from an orbital of the distorted cell without it, and moves with its band edge from r²SCAN to HSE06. Counted from the valence-band top, the runs put the level (+1/0) at 2.78 eV and the level (0/−1) at 2.89 eV.", "O₂ is taken as no richer than at 1000 K and 1 bar, and all else is at 0 K. With the Fermi level less than 0.55 eV above the valence-band top its energy is below zero, so it would form until it had pushed the Fermi level back."]}, "run_times": {"this_property": ["Our DFT code, r²SCAN single point, 2 runs (8 atoms): 5 s (72 k-points) and 8 s (240 k-points) on 4 vCPUs (AMD EPYC 9R45).", "Our DFT code, r²SCAN single point with band energies, 4 runs (8 atoms): from 6 s (72 k-points, bands at 15 k-points) to 11 s (72 k-points, bands at 91 k-points) on 4 vCPUs, summing to 37 s.", "Our DFT code, r²SCAN single point with band energies (8 atoms, 72 k-points, bands at 49 k-points): 4 s on 16 vCPUs (AMD EPYC).", "Our DFT code, HSE06 single point with band energies (8 atoms, 64 k-points, bands at 5 k-points): 53 s on 16 vCPUs (AMD EPYC).", "Our DFT code, r²SCAN DFPT Γ-point phonons, permittivity and Born charges with their ground state (8 atoms, 96 k-points, further k-points of its own for the field's response): 1.8 min on 4 vCPUs (Intel Xeon Platinum 8375C).", "Our DFT code, r²SCAN DFPT Γ-point phonons with their ground state (8 atoms, 384 k-points): 72 s on 4 vCPUs (AMD EPYC 9R45).", "pydefect, finite-size charge corrections, 10 runs: 2 to 4 s each on 4 vCPUs, summing to 31 s.", "Its runs, timed or not, include those on the perfect crystal, and any on an element, but not those behind its hull of competing phases."]}}